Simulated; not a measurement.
{"formula": "CaFeRuGe2", "space_group": "I-4m2", "property": "electric field gradients and quadrupole couplings", "method": {"name": "r²SCAN", "program": "dft", "known_error": "In our tests on 74 crystals, none a known magnet or with a U, 83 quadrupole couplings lay typically 10% from the measured ones, but small ones can be far off, and in four salts with nearly degenerate d orbitals Fe's Mössbauer splittings were mostly 1.6 to 3 times too large."}, "notes": ["The gradients are for atoms at rest. Vzz is the tensor's principal value of largest size. A coupling is the size of eQVzz/h, for the isotope's tabulated quadrupole moment Q (Stone, IAEA, INDC(NDS)-0833, 2021).", "The gradients are those of the magnetic state, whose order, uneven filling of the orbitals or slight distortion can give a site a gradient or an asymmetry that the structure's symmetry forbids. Where it makes a site's atoms differ, the largest is given. An NQR line leaves out the hyperfine field of that order, which would split it.", "The remaining notes are on the crystal's structure and ground state.", "r²SCAN puts the magnetic metals Cr, Fe and Co too low in energy beside many of their compounds, so one that has been made can seem unstable, most of all where that element is among its competing phases.", "r²SCAN can give a metal moments that are too large, or that the real one lacks, and can choose the wrong order."], "caution": "Some of these results are doubtful; see the notes after them.", "values": {"sites": {"Ca": {"Vzz_1e21_V_per_m2": -1.79, "asymmetry": 0.0, "Vzz_axis": "along c", "isotope": "43Ca", "quadrupole_coupling_size_MHz": 1.77, "highest_NQR_line_MHz": 0.379}, "Fe": {"Vzz_1e21_V_per_m2": -1.12, "asymmetry": 0.0}, "Ru": {"Vzz_1e21_V_per_m2": 0.03}, "Ge": {"Vzz_1e21_V_per_m2": 5.36, "asymmetry": 0.46, "isotope": "73Ge", "quadrupole_coupling_size_MHz": 25.4, "highest_NQR_line_MHz": 4.16}}}, "structure": {"cell": {"a": 3.988, "c": 10.941}, "sites": [["Ca", "2a", 0, 0, 0], ["Fe", "2c", 0, 0.5, 0.25], ["Ru", "2d", 0, 0.5, 0.75], ["Ge", "4e", 0, 0, 0.3799]], "relaxed_in": "r²SCAN", "starting_structure": "a calculated one from the Alexandria database"}, "ground_state": {"method": "r²SCAN", "program": "dft", "energy_above_hull_meV_per_atom": 19, "magnetic_order": "ferromagnetic"}, "notes_on_the_results": {"notes": ["At Fe, Ru and Ge, a coarser mesh of k-points may change the gradient by up to a quarter, or by 0.04 × 10²¹ V/m² where it is small.", "At Ru the asymmetry comes out as 0.00, and 101Ru's coupling and highest NQR line as 0.28 and 0.084 MHz. Only Vzz is given as a value, and it shows only that the gradient is near zero, since in a metal so small a one may be mostly the k-mesh's noise."]}, "run_times": {"this_property": ["r²SCAN single point with electric field gradients (5 atoms, 4,608 k-points, spin-polarised): 55 s on 16 vCPUs (AMD EPYC).", "r²SCAN single point with electric field gradients (5 atoms, 2,048 k-points, spin-polarised): 1.9 min on 4 vCPUs (AMD EPYC).", "Together these used 22 vCPU-minutes."]}}